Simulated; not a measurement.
{"formula": "CuScTiS4", "space_group": "Imma", "property": "plasma frequency and Fermi velocity", "method": {"name": "r²SCAN", "program": "The DFT code and BoltzTraP2 26.3.1", "known_error": "In our tests on 28 metals, its plasma frequencies missed the measured ones by 13% in the median and were mostly too high, most of all in the magnets Fe and FeSn, at 1.7 and 2.6 times the measured."}, "notes": ["BoltzTraP2 interpolated the bands from 2471 irreducible k-points. The sums over the Fermi surface are at 300 K, without spin–orbit coupling. The plasma frequency is Drude's, unscreened. All electrons are taken to have one mean free path λ, which isn't calculated. Correlations that make electrons heavier are left out.", "The remaining notes are on the crystal's structure and ground state.", "r²SCAN puts Cu's and Ag's filled d levels too high, so such a compound's gap is typically 0.6 to 1.1 eV too narrow, and can close."], "caution": "Some of these results are doubtful; see the notes after them.", "values": {"plasma_frequency_eV": 0.4, "rms_fermi_velocity_1e5_m_per_s": 2.26, "resistivity_times_mean_free_path_1e-16_ohm_m2": 731, "lowest_plasma_frequency_eV": 0.35, "highest_plasma_frequency_eV": 0.48, "resistivity_times_mean_free_path_along_best_axis_1e-16_ohm_m2": 563, "resistivity_times_mean_free_path_along_worst_axis_1e-16_ohm_m2": 895}, "structure": {"cell": {"a": 7.133, "b": 7.26, "c": 10.209}, "sites": [["Cu", "4e", 0, 0.25, 0.6242], ["Sc", "4a", 0, 0, 0], ["Ti", "4c", 0.25, 0.25, 0.25], ["S", "8h", 0, 0.015, 0.2517], ["S", "8i", 0.2489, 0.25, 0.0122]], "relaxed_in": "r²SCAN", "starting_structure": "a calculated one from the Alexandria database"}, "ground_state": {"method": "r²SCAN", "program": "dft", "energy_above_hull_meV_per_atom": 0, "magnetic_order": "none"}, "notes_on_the_results": {"notes": ["The plasma frequency is 0.48 eV along a, 0.36 along c and 0.35 along b, with a root mean square of 0.40. On their own k-mesh, these sums have 0.023 states per eV and atom at the Fermi level.", "The resistivity times λ is 563 × 10⁻¹⁶ Ω m² along a, 826 along c and 895 along b, with a harmonic mean of 731.", "In this method it has few carriers, whose number rests on a slight overlap of the bands, so these figures are only rough."]}, "run_times": {"this_property": ["r²SCAN single point with band energies, 11 runs (14 atoms, 192 k-points): from 10 s (bands at 58 k-points) to 46 s (bands at 824 k-points) on 16 vCPUs (AMD EPYC), summing to 5.0 min.", "BoltzTraP2, band interpolation and Boltzmann transport, 5 runs (14 atoms, 6 bands): from 3 s (58 irreducible k-points) to 41 s (2,471 irreducible k-points) on 4 vCPUs (AMD EPYC), summing to 56 s.", "Together these used 83 vCPU-minutes."]}}